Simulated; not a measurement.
{"formula": "Y3BiO6", "space_group": "Cmc2_1", "property": "piezoelectric response", "method": {"name": "r²SCAN, from the Berry phases and stresses of strained cells, the Born charges and the vibrations at Γ, at 0 K", "program": "dft", "known_error": "In our tests of r²SCAN on three crystals like wurtzite, d₃₃ was 2 to 20% from the measured one, and a soft crystal's coefficients, or those whose electrons' and atoms' parts largely cancel, can be much further off."}, "notes": ["The values leave out spin–orbit coupling.", "The remaining notes are on the crystal's structure and ground state.", "With spin–orbit coupling a gap in r²SCAN is usually too narrow, so it needn't be nearer the real one than the gap without."], "caution": "Some of these results are doubtful; see the notes after them.", "structure": {"cell": {"a": 8.876, "b": 11.233, "c": 5.795}, "sites": [["Y", "4a", 0, 0.0999, 0], ["Y", "8b", 0.1956, 0.3942, 0.0501], ["Bi", "4a", 0, 0.3213, 0.5672], ["O", "4a", 0, 0.2788, 0.165], ["O", "4a", 0, 0.4783, 0.8132], ["O", "8b", 0.1629, 0.0196, 0.2705], ["O", "8b", 0.1678, 0.2321, 0.7713]], "relaxed_in": "r²SCAN", "starting_structure": "a calculated one from the Alexandria database"}, "values": {"largest_longitudinal_e_C_per_m2": null, "largest_longitudinal_d_pC_per_N": null, "largest_shear_d_pC_per_N": null, "size_of_hydrostatic_d_pC_per_N": null, "largest_longitudinal_g_mV_m_per_N": null, "largest_thickness_coupling_k2_percent": null, "largest_shear_thickness_coupling_k2_percent": null, "largest_clamped_film_e31f_C_per_m2": null, "largest_harvesting_figure_GPa": null, "e_C_per_m2": null, "d_pC_per_N": null}, "ground_state": {"method": "r²SCAN", "program": "dft", "energy_above_hull_meV_per_atom": 96, "magnetic_order": "none"}, "notes_on_the_results": {"notes": ["No reliable coefficients were found. A vibration at Γ is imaginary, at 67i cm⁻¹, so in r²SCAN the crystal would distort, unless zero-point motion or heat holds it. The response to a strain is given only at a minimum. That vibration's kinetic energy is 75% Bi and 18% O. Moving the atoms along the vibration at 67i cm⁻¹ would lower the space group to P2_1.", "The remaining notes are on the crystal's structure and ground state.", "Without spin–orbit coupling, a wide gap in r²SCAN of an oxide of Bi is typically within about 10% of the measured edge of absorption."]}, "run_times": {"this_property": ["r²SCAN DFPT Γ-point phonons, permittivity and Born charges with their ground state (20 atoms, 54 k-points, further k-points of its own for the field's response): 65 s on 16 vCPUs (AMD EPYC)."]}}